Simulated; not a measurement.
{"formula": "FrAgAu2S2", "space_group": "C2/m", "property": "Mössbauer parameters", "of": {"nucleus": "197Au"}, "method": {"name": "r²SCAN+rVV10", "program": "dft", "known_error": "Those of linear gold(I) were 11 to 38% too small, and those of square-planar gold(III) up to 1.9 mm/s off, most of all where the measured one is near zero."}, "notes": ["Spin–orbit coupling is left out, which can move the gradients at and beside Au. In our tests it moved some heavy elements' by next to nothing, and Bi's in Bi₂Se₃ by over half.", "The line was fitted to shifts from −1.47 to +2.45 mm/s, so one outside that range may be further off.", "The remaining notes are on the crystal's structure and ground state.", "Nearly all the compounds of Fr from which the hull is built are copies of like elements' compounds, so a missing competing phase is likelier than usual.", "r²SCAN+rVV10 puts Cu's and Ag's filled d levels too high, so such a compound's gap is typically 0.6 to 1.1 eV too narrow, and can close.", "With spin–orbit coupling a gap in r²SCAN+rVV10 is usually too narrow, so it needn't be nearer the real one than the gap without."], "structure": {"cell": {"a": 10.248, "b": 6.426, "c": 5.236, "beta": 94.09}, "sites": [["Fr", "2a", 0, 0, 0], ["Ag", "2d", 0, 0.5, 0.5], ["Au", "4f", 0.25, 0.25, 0.5], ["S", "4i", 0.3297, 0, 0.7921]], "relaxed_in": "r²SCAN+rVV10", "starting_structure": "a guess, made by putting other elements into another crystal's structure, with its cell estimated from like compounds, by learned potentials and a fit to DFT's volumes"}, "values": {"sites": {"Au": {"isomer_shift_mm_per_s": null, "quadrupole_splitting_mm_per_s": -5.36, "Vzz_1e21_V_per_m2": -50.4, "asymmetry": 0.13, "Vzz_axis": "towards a neighbouring S"}}}, "ground_state": {"method": "r²SCAN+rVV10", "program": "dft", "energy_above_hull_meV_per_atom": 0, "magnetic_order": "none"}, "notes_on_the_results": {"notes": ["The parameters are for atoms at rest. Velocities are for the γ ray of 77.3 keV. The splitting has the sign of eQVzz, for the ground level's tabulated quadrupole moment Q of +547 mb (Stone, IAEA, INDC(NDS)-0833, 2021).", "At Au the isomer shift comes out as +2.57 mm/s.", "By Löwdin's projections in the DFT code, Au's d orbitals hold 9.70 electrons, and dxy + dx²−y² − (dxz + dyz)/2 − dz² is +0.25, with z along the axis of Vzz. These counts move charge from anions to cations, so they compare only between sites with like neighbours, and to about 0.03 electron. A positive imbalance makes Vzz more positive, but uneven p orbitals, which aren't counted, often outweigh it.", "The isomer shift is against a source in Pt, from the density at the nucleus by a straight line that is fitted to the measured shifts of 12 sites. It misses those by nearly a fifth of their range, so the shift isn't given as a value."]}, "run_times": {"this_property": ["r²SCAN+rVV10 single point with electric field gradients (6 atoms, 216 k-points): 30 s on 4 vCPUs (Intel Xeon).", "r²SCAN+rVV10 single point (6 atoms, 216 k-points): 47 s on 4 vCPUs (Intel Xeon).", "Together these used 5.1 vCPU-minutes."]}}